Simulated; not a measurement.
{"formula": "Cs2AgHg2Br8", "space_group": "C2/m", "property": "relaxed structure and formation energy", "method": {"name": "r²SCAN+rVV10", "program": "dft"}, "notes": ["The values with spin–orbit coupling rest on a further run, with no atom moved. All the others leave it out.", "The hull is built from a list of measured and predicted phases of these elements, in the same method. Most of those were relaxed by a learned potential and then loosely by DFT, which in a few left the potential's cell as it was.", "In our tests the cohesive energies of 22 transition metals missed by 0.4 eV per atom on average, and a compound carries its elements' errors in proportion.", "The states at the Fermi level are averaged over about 0.1 eV.", "A label such as Br1 counts that element's sites, in the structure's order.", "The formation energy is relative to bcc Cs, fcc Ag, solid Hg and solid Br₂.", "Our list of phases has no other structure of this formula, so none was compared.", "By the formula's charges, there are holes on its Ag, its Hg or its anions, which r²SCAN+rVV10 may spread too far. So the real crystal may have moments or a gap, as most other salts with such holes do in our calculations."], "values": {"formation_energy_eV_per_atom": -0.987, "energy_above_hull_meV_per_atom": 20, "cohesive_energy_eV_per_atom": 2.38, "band_gap_eV": 0.0, "states_at_fermi_level_per_eV_per_atom": 0.17, "unenhanced_sommerfeld_coefficient_mJ_per_K2_per_mol_of_atoms": 0.41, "density_g_per_cm3": 5.42, "volume_Å3_per_atom": 33.31, "magnetic_order": "none", "formation_energy_with_spin_orbit_eV_per_atom": -0.984, "band_gap_with_spin_orbit_eV": 0.0, "states_at_fermi_level_with_spin_orbit_per_eV_per_atom": 0.17, "dimensions_of_bonding": 3, "is_polar": false, "nearest_neighbours_Å": {"Hg–Br": 2.47, "Ag–Br": 2.6, "Cs–Br": 3.6}, "neighbours": {"Cs": "10 Br at 3.60 to 3.79 Å", "Ag": "6 Br (4 at 2.60 and 2 at 3.52 Å) [AgBr₄ square]", "Hg": "4 Br (1 at 2.47, 1 at 2.48 and 2 at 3.14 Å, the nearest two 172° apart) [HgBr₄, with angles of 70, 90, 96 and 172°; 1 more Br at 3.50 Å]", "Br1": "1 Hg at 2.48 Å, 1 Ag at 3.52 Å and 2 Cs at 3.79 Å", "Br2": "1 Hg at 2.47 Å and 2 Cs at 3.66 and 3.71 Å", "Br3": "1 Ag at 2.60 Å, 1 Hg at 3.14 Å (Ag–Br–Hg 82°) and 3 Cs (1 at 3.60, 1 at 3.61 and 1 at 3.62 Å)"}, "shortest_distances_of_other_pairs_Å": {"Ag–Hg": 3.79}, "lowest_mixture_of_other_formulas": [{"formula": "CsHg2Br5", "space_group": "P2_1/m", "share_of_atoms": 0.615, "formation_energy_eV_per_atom": -0.947, "structure_is_from": "the Materials Project"}, {"formula": "CsAgBr3", "space_group": "Pm-3m", "share_of_atoms": 0.385, "formation_energy_eV_per_atom": -1.103, "structure_is_from": "the Materials Project"}], "energy_above_that_mixture_meV_per_atom": 20}, "structure": {"cell": {"a": 12.418, "b": 7.184, "c": 10.275, "beta": 109.13}, "sites": [["Cs", "4i", 0.4006, 0, 0.1789], ["Ag", "2a", 0, 0, 0], ["Hg", "4i", 0.1355, 0, 0.3885], ["Br", "4i", 0.0758, 0, 0.6988], ["Br", "4i", 0.3437, 0, 0.5071], ["Br", "8j", 0.1407, 0.251, 0.1406]], "relaxed_in": "r²SCAN+rVV10", "before_relaxation": {"source": "a calculated one, made by putting other elements into a structure from the Materials Project or the Crystallography Open Database and relaxing it with the learned potential PET-OMat", "space_group": "C2/m", "cell": {"a": 12.966, "b": 7.677, "c": 11.104, "beta": 109.79}, "sites": [["Cs", "4i", 0.402, 0, 0.1723], ["Ag", "2a", 0, 0, 0], ["Hg", "4i", 0.1406, 0, 0.3668], ["Br", "4i", 0.0631, 0, 0.7018], ["Br", "4i", 0.3412, 0, 0.4855], ["Br", "8j", 0.1361, 0.2392, 0.1313]]}}, "notes_on_the_results": {"notes": ["DFT reaches this structure both by itself and after a learned potential has taken the relaxation's first steps. No distortion of lower symmetry was looked for, except any that an order of spins or orbitals brings, so the crystal may be unstable against one.", "Through its 6 Br, Ag shares faces with 2 Hg. Through its 4 Br, Hg shares a face with 1 Ag. That count leaves out Cs.", "Weak moments appear on a coarse mesh of k-points, but the finest leaves only a net 0.10 μB in its cell of 13 atoms, which counts as a trace.", "Its Fermi level lies about 0.3 eV above a gap of about 0.7 eV, with 1 electron between them for every 13 atoms, and about 0.3 eV below a gap of about 1.3 eV, with 1 hole between them for every 13 atoms."], "on_the_method": {"known_error": "On compounds with a large volume per atom in our tests, it missed measured formation enthalpies by 0.06 eV per atom and volumes by 1.7% on average. Its competing phases and elements may have used any of our builds. Put on one zero, their energies agreed within 0.13 meV per atom in nine of ten, but about one magnetic run in fifty ended in another state."}}, "run_times": {"relaxation_and_ground_state": ["The learned potential PET-MAD, first guess at the structure, which DFT may not use (13 atoms): 17 s on 4 vCPUs (AMD EPYC).", "r²SCAN+rVV10 single point, 3 runs (13 atoms): from 18 s (48 k-points, light settings) to 28 s (18 k-points, spin-polarised) on 4 vCPUs (Intel Xeon), summing to 74 s.", "r²SCAN+rVV10 single point, 6 runs (13 atoms): from 9 s (48 k-points, spin-polarised, light settings) to 70 s (240 k-points, spin-polarised) on 16 vCPUs (Intel Xeon), summing to 3.2 min.", "r²SCAN+rVV10 relaxation, 7 runs (13 atoms, spin-polarised): from 10 s (24 k-points, 2 steps) to 41 s (96 k-points, 5 steps) on 16 vCPUs (Intel Xeon), summing to 3.1 min.", "r²SCAN+rVV10 single point with band energies (13 atoms, 120 k-points, bands at 168 k-points): 30 s on 16 vCPUs (Intel Xeon).", "r²SCAN+rVV10 single point with density of states (13 atoms, 48 k-points, 384-point k-mesh for the density of states): 23 s on 16 vCPUs (Intel Xeon).", "r²SCAN+rVV10+SOC single point with density of states (13 atoms, 48 k-points, 384-point k-mesh for the density of states): 56 s on 16 vCPUs (Intel Xeon).", "Together these used 2.3 vCPU-hours."]}}